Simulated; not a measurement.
{"material": "Al₃Sc(111) on Pt₂Si(101) (ThH₂ structure)", "family": "metal films on ceramics with which they would react", "design": {"metal": "Al3Sc(111)", "substrate": "Pt2Si(101)"}, "interface": "Al₃Sc(111) on Pt₂Si(101) (ThH₂ structure)", "metal_structure": "L1₂", "model": "A clean film on a clean face, at 0 K. It is strained to a common cell with at least six of its atoms to a layer, and never to a smaller one or a multiple of that, even where the two lattices match, so it usually meets the face at many different sites. The work of adhesion is the work to part them, or twice the metal's surface energy if that is less. The contact angle follows from it by the Young–Dupré equation.", "method": "r²SCAN+rVV10 with PAW at 450 eV, in the DFT code. The learned potential PET-MAD searched for the face's reconstruction and the film's placing, and DFT relaxed the lowest that it found, with the ceramic's lower half held and the film's outer layers rigid. There is no dipole correction. Each material's crystal and surface energy, and an insulator's band edges, were calculated once beforehand, and aren't among this design's timed runs.", "check_against_measurements": {"summary": "This method failed its check. On 45 pairs that would react, changes in the work of adhesion were 1.3 J/m² from those of liquid drops, mostly read at second hand, where 0.45 was allowed and predicting none gives 0.94. Under half of the large changes had the right sign. The drops' works were divided by 0.78, for temperature. A real drop lies on the products of its reaction, while this film lies on the unreacted crystal. The angle was not scored, and the height and any barrier are unchecked.", "properties": {}}, "known_limit": "The work to part is the strained film's, while the metal's surface energy is the unstrained one. The contact angle, the cap on the work of adhesion and any interface energy therefore mix the two, and may be biased where the strain changes the film's area by over 5%, as it does in this cell. The size of that bias wasn't calculated.", "warnings": ["The film is perfectly ordered, and none of its elements is let gather at a face. Its contact angle is only formal."], "work_of_adhesion_J_per_m2": 3.0, "work_to_part_J_per_m2": 3.06, "work_to_part_before_sides_relax_J_per_m2": 3.6, "work_to_part_by_PET_MAD_J_per_m2": 2.68, "given_back_as_sides_relax_J_per_m2": {"film": 0.21, "ceramic": 0.34}, "contact_angle_degrees": 0, "metal_surface_energy_J_per_m2": 1.5, "ceramic_surface_energy_mean_of_both_faces_J_per_m2": 1.71, "first_layer_above_highest_ceramic_atom_angstrom": 1.35, "first_layer_to_nearest_ceramic_atom": {"Al–Pt": {"least_angstrom": 2.43, "mean_angstrom": 2.49, "film_atoms": 12, "film_atoms_near_the_least": 12, "near_means_within_angstrom": 0.35}, "Al–Si": {"least_angstrom": 2.68, "mean_angstrom": 3.09, "film_atoms": 12, "film_atoms_near_the_least": 4, "near_means_within_angstrom": 0.35}, "Sc–Pt": {"least_angstrom": 2.48, "mean_angstrom": 2.69, "film_atoms": 4, "film_atoms_near_the_least": 3, "near_means_within_angstrom": 0.35}, "Sc–Si": {"least_angstrom": 2.91, "mean_angstrom": 3.12, "film_atoms": 4, "film_atoms_near_the_least": 3, "near_means_within_angstrom": 0.35}}, "in_the_top_angstrom_of_a_cell_of_the_bare_face": "1 Pt and 1 Si", "area_angstrom2": 126.0, "film_principal_strains": [0.0687, 0.023], "angle_as_laid_between_film_shortest_in_plane_bond_and_face_shortest_repeat_degrees": 0.0, "k_mesh": [3, 3, 1], "crystals": ["Pt₂Si is indexed in I4/mmm, with a = 3.935 Å, c = 5.933 Å, as DFT relaxed it. It started from the Crystallography Open Database's entry 1539010, which PET-MAD relaxed first.", "Al₃Sc is indexed in Pm-3m, with a = 4.079 Å, as DFT relaxed it. It started from the Materials Project's entry mp-2121, which PET-MAD relaxed first."], "structure_relaxed_by_PET_MAD": {"cell_angstrom": [[5.71, 10.331, 0.0], [-12.201, 0.0, 0.0], [0.0, 0.0, 27.996]], "elements": ["Pt", "Pt", "Pt", "Pt", "Pt", "Pt", "Pt", "Pt", "Pt", "Si", "Si", "Si", "Si", "Si", "Si", "Si", "Si", "Si", "Pt", "Pt", "Pt", "Pt", "Pt", "Pt", "Pt", "Pt", "Pt", "Pt", "Pt", "Pt", "Pt", "Pt", "Pt", "Pt", "Pt", "Pt", "Si", "Si", "Si", "Si", "Si", "Si", "Si", "Si", "Si", "Pt", "Pt", "Pt", "Pt", "Pt", "Pt", "Pt", "Pt", "Pt", "Pt", "Pt", "Pt", "Pt", "Pt", "Pt", "Pt", "Pt", "Pt", "Si", "Si", "Si", "Si", "Si", "Si", "Si", "Si", "Si", "Pt", "Pt", "Pt", "Pt", "Pt", "Pt", "Pt", "Pt", "Pt", "Al", "Al", "Al", "Al", "Al", "Al", "Al", "Al", "Al", "Al", "Al", "Al", "Sc", "Sc", "Sc", "Sc", "Al", "Al", "Al", "Al", "Al", "Al", "Al", "Al", "Al", "Al", "Al", "Al", "Sc", "Sc", "Sc", "Sc", "Al", "Al", "Al", "Al", "Al", "Al", "Al", "Al", "Al", "Al", "Al", "Al", "Sc", "Sc", "Sc", "Sc", "Al", "Al", "Al", "Al", "Al", "Al", "Al", "Al", "Al", "Al", "Al", "Al", "Sc", "Sc", "Sc", "Sc"], "positions_angstrom": [[-0.665, 2.613, 5.5], [-4.732, 2.613, 5.5], [-8.799, 2.613, 5.5], [1.238, 6.057, 5.5], [-2.829, 6.057, 5.5], [-6.896, 6.057, 5.5], [3.141, 9.501, 5.5], [-0.926, 9.501, 5.5], [-4.993, 9.501, 5.5], [-2.668, 1.473, 6.004], [-6.735, 1.473, 6.004], [-10.802, 1.473, 6.004], [-0.765, 4.917, 6.004], [-4.832, 4.917, 6.004], [-8.899, 4.917, 6.004], [1.138, 8.361, 6.004], [-2.929, 8.361, 6.004], [-6.996, 8.361, 6.004], [-0.567, 0.312, 6.941], [-4.634, 0.312, 6.941], [-8.701, 0.312, 6.941], [1.336, 3.756, 6.941], [-2.731, 3.756, 6.941], [-6.798, 3.756, 6.941], [3.239, 7.2, 6.941], [-0.828, 7.2, 6.941], [-4.895, 7.2, 6.941], [-2.601, 1.436, 8.523], [-6.668, 1.436, 8.523], [-10.735, 1.436, 8.523], [-0.697, 4.88, 8.523], [-4.764, 4.88, 8.523], [-8.831, 4.88, 8.523], [1.206, 8.324, 8.523], [-2.861, 8.324, 8.523], [-6.928, 8.324, 8.523], [-0.521, 0.288, 9.353], [-4.588, 0.288, 9.353], [-8.655, 0.288, 9.353], [1.382, 3.732, 9.353], [-2.685, 3.732, 9.353], [-6.752, 3.732, 9.353], [3.286, 7.175, 9.353], [-0.782, 7.175, 9.353], [-4.848, 7.175, 9.353], [-0.637, 2.591, 10.184], [-4.705, 2.588, 10.176], [-8.748, 2.586, 10.157], [1.272, 6.046, 10.187], [-2.772, 6.027, 10.18], [-6.849, 6.042, 10.198], [3.189, 9.475, 10.199], [-0.888, 9.493, 10.177], [-4.953, 9.47, 10.198], [-0.506, 0.227, 11.823], [-4.611, 0.301, 11.82], [-8.652, 0.299, 11.814], [1.399, 3.72, 11.76], [-2.739, 3.731, 11.804], [-6.761, 3.723, 11.814], [3.341, 7.191, 11.824], [-0.81, 7.219, 11.807], [-4.832, 7.164, 11.807], [-0.597, 2.564, 12.648], [-4.711, 2.576, 12.652], [-8.758, 2.591, 12.595], [1.318, 6.024, 12.654], [-2.776, 6.03, 12.698], [-6.854, 6.111, 12.684], [3.237, 9.449, 12.726], [-0.879, 9.506, 12.655], [-5.014, 9.438, 12.687], [-2.604, 1.432, 13.4], [-6.72, 1.468, 13.693], [-10.737, 1.458, 13.464], [-0.687, 4.871, 13.223], [-4.85, 4.883, 13.49], [-8.847, 4.865, 13.465], [1.21, 8.329, 13.399], [-2.908, 8.393, 13.486], [-6.986, 8.352, 14.083], [-11.419, 17.56, 14.849], [-6.021, 17.853, 15.602], [-15.104, 12.861, 15.241], [-8.787, 12.833, 15.599], [-8.915, 17.795, 15.7], [-3.367, 17.778, 15.106], [-11.824, 13.016, 15.391], [-5.827, 12.844, 15.574], [-10.282, 15.314, 15.699], [-4.446, 15.338, 15.579], [-13.487, 10.001, 15.41], [-7.307, 10.621, 15.08], [-16.498, 10.062, 15.458], [-10.435, 10.273, 15.385], [-13.486, 15.532, 15.454], [-7.386, 15.334, 15.747], [-5.73, 11.018, 17.773], [-11.824, 11.039, 17.801], [-2.852, 16.219, 17.777], [-8.942, 16.188, 17.936], [-14.858, 11.027, 17.733], [-8.733, 10.98, 17.735], [-11.942, 16.194, 17.795], [-5.826, 16.212, 17.89], [-16.252, 8.396, 17.797], [-10.126, 8.455, 17.735], [-13.425, 13.615, 17.724], [-7.3, 13.543, 17.889], [-4.237, 13.588, 17.841], [-10.381, 13.551, 17.86], [-7.062, 8.41, 17.372], [-13.184, 8.481, 17.863], [-14.762, 9.29, 20.141], [-8.662, 9.29, 20.141], [-11.907, 14.456, 20.141], [-5.807, 14.456, 20.141], [-17.812, 9.29, 20.141], [-11.712, 9.29, 20.141], [-14.958, 14.456, 20.141], [-8.857, 14.456, 20.141], [-16.385, 11.873, 20.141], [-10.284, 11.873, 20.141], [-13.53, 17.038, 20.141], [-7.43, 17.038, 20.141], [-10.48, 17.038, 20.141], [-4.379, 17.038, 20.141], [-13.335, 11.873, 20.141], [-7.234, 11.873, 20.141], [-12.038, 17.899, 22.496], [-5.937, 17.899, 22.496], [-14.892, 12.734, 22.496], [-8.792, 12.734, 22.496], [-8.987, 17.899, 22.496], [-2.887, 17.899, 22.496], [-11.842, 12.734, 22.496], [-5.742, 12.734, 22.496], [-10.415, 15.316, 22.496], [-4.314, 15.316, 22.496], [-13.27, 10.151, 22.496], [-7.169, 10.151, 22.496], [-16.32, 10.151, 22.496], [-10.219, 10.151, 22.496], [-13.465, 15.316, 22.496], [-7.364, 15.316, 22.496]]}, "structure_relaxed_by_DFT": {"cell_angstrom": [[5.71, 10.331, 0.0], [-12.201, 0.0, 0.0], [0.0, 0.0, 27.996]], "elements": ["Pt", "Pt", "Pt", "Pt", "Pt", "Pt", "Pt", "Pt", "Pt", "Si", "Si", "Si", "Si", "Si", "Si", "Si", "Si", "Si", "Pt", "Pt", "Pt", "Pt", "Pt", "Pt", "Pt", "Pt", "Pt", "Pt", "Pt", "Pt", "Pt", "Pt", "Pt", "Pt", "Pt", "Pt", "Si", "Si", "Si", "Si", "Si", "Si", "Si", "Si", "Si", "Pt", "Pt", "Pt", "Pt", "Pt", "Pt", "Pt", "Pt", "Pt", "Pt", "Pt", "Pt", "Pt", "Pt", "Pt", "Pt", "Pt", "Pt", "Si", "Si", "Si", "Si", "Si", "Si", "Si", "Si", "Si", "Pt", "Pt", "Pt", "Pt", "Pt", "Pt", "Pt", "Pt", "Pt", "Al", "Al", "Al", "Al", "Al", "Al", "Al", "Al", "Al", "Al", "Al", "Al", "Sc", "Sc", "Sc", "Sc", "Al", "Al", "Al", "Al", "Al", "Al", "Al", "Al", "Al", "Al", "Al", "Al", "Sc", "Sc", "Sc", "Sc", "Al", "Al", "Al", "Al", "Al", "Al", "Al", "Al", "Al", "Al", "Al", "Al", "Sc", "Sc", "Sc", "Sc", "Al", "Al", "Al", "Al", "Al", "Al", "Al", "Al", "Al", "Al", "Al", "Al", "Sc", "Sc", "Sc", "Sc"], "positions_angstrom": [[-0.665, 2.613, 5.5], [-4.732, 2.613, 5.5], [-8.799, 2.613, 5.5], [1.238, 6.057, 5.5], [-2.829, 6.057, 5.5], [-6.896, 6.057, 5.5], [3.141, 9.501, 5.5], [-0.926, 9.501, 5.5], [-4.993, 9.501, 5.5], [-2.668, 1.473, 6.004], [-6.735, 1.473, 6.004], [-10.802, 1.473, 6.004], [-0.765, 4.917, 6.004], [-4.832, 4.917, 6.004], [-8.899, 4.917, 6.004], [1.138, 8.361, 6.004], [-2.929, 8.361, 6.004], [-6.996, 8.361, 6.004], [-0.567, 0.312, 6.941], [-4.634, 0.312, 6.941], [-8.701, 0.312, 6.941], [1.336, 3.756, 6.941], [-2.731, 3.756, 6.941], [-6.798, 3.756, 6.941], [3.239, 7.2, 6.941], [-0.828, 7.2, 6.941], [-4.895, 7.2, 6.941], [-2.601, 1.436, 8.523], [-6.668, 1.436, 8.523], [-10.735, 1.436, 8.523], [-0.697, 4.88, 8.523], [-4.764, 4.88, 8.523], [-8.831, 4.88, 8.523], [1.206, 8.324, 8.523], [-2.861, 8.324, 8.523], [-6.928, 8.324, 8.523], [-0.521, 0.288, 9.353], [-4.588, 0.288, 9.353], [-8.655, 0.288, 9.353], [1.382, 3.732, 9.353], [-2.685, 3.732, 9.353], [-6.752, 3.732, 9.353], [3.286, 7.175, 9.353], [-0.782, 7.175, 9.353], [-4.848, 7.175, 9.353], [-0.636, 2.574, 10.203], [-4.698, 2.587, 10.167], [-8.735, 2.58, 10.136], [1.289, 6.056, 10.203], [-2.767, 6.025, 10.159], [-6.844, 6.027, 10.178], [3.189, 9.476, 10.189], [-0.884, 9.489, 10.168], [-4.938, 9.475, 10.178], [-0.506, 0.203, 11.814], [-4.609, 0.299, 11.793], [-8.638, 0.297, 11.79], [1.427, 3.708, 11.732], [-2.728, 3.738, 11.771], [-6.75, 3.713, 11.791], [3.365, 7.207, 11.814], [-0.807, 7.209, 11.771], [-4.824, 7.161, 11.766], [-0.567, 2.551, 12.685], [-4.696, 2.561, 12.663], [-8.752, 2.588, 12.582], [1.347, 6.009, 12.688], [-2.758, 6.019, 12.713], [-6.822, 6.134, 12.666], [3.225, 9.456, 12.734], [-0.86, 9.501, 12.666], [-5.016, 9.401, 12.666], [-2.585, 1.443, 13.33], [-6.734, 1.476, 13.626], [-10.714, 1.425, 13.384], [-0.665, 4.864, 13.175], [-4.829, 4.885, 13.4], [-8.805, 4.867, 13.386], [1.211, 8.308, 13.332], [-2.898, 8.376, 13.396], [-7.064, 8.402, 14.037], [-11.496, 17.606, 14.829], [-6.033, 17.902, 15.549], [-15.047, 12.831, 15.257], [-8.837, 12.818, 15.543], [-8.959, 17.861, 15.636], [-3.365, 17.785, 15.117], [-11.86, 12.946, 15.398], [-5.8, 12.838, 15.489], [-10.363, 15.324, 15.636], [-4.43, 15.318, 15.493], [-13.447, 10.066, 15.41], [-7.316, 10.62, 15.103], [-16.447, 10.09, 15.397], [-10.401, 10.255, 15.339], [-13.481, 15.474, 15.4], [-7.43, 15.358, 15.638], [-5.738, 11.034, 17.697], [-11.824, 11.047, 17.738], [-2.872, 16.228, 17.7], [-8.978, 16.214, 17.858], [-14.886, 11.053, 17.692], [-8.746, 11.002, 17.682], [-11.973, 16.218, 17.734], [-5.841, 16.216, 17.81], [-16.285, 8.418, 17.733], [-10.152, 8.46, 17.684], [-13.459, 13.631, 17.69], [-7.311, 13.555, 17.809], [-4.276, 13.615, 17.746], [-10.388, 13.576, 17.771], [-7.09, 8.427, 17.288], [-13.206, 8.483, 17.773], [-14.786, 9.309, 20.07], [-8.685, 9.309, 20.07], [-11.931, 14.474, 20.07], [-5.83, 14.474, 20.07], [-17.836, 9.309, 20.07], [-11.735, 9.309, 20.07], [-14.981, 14.474, 20.07], [-8.88, 14.474, 20.07], [-16.408, 11.892, 20.07], [-10.308, 11.892, 20.07], [-13.554, 17.057, 20.07], [-7.453, 17.057, 20.07], [-10.503, 17.057, 20.07], [-4.403, 17.057, 20.07], [-13.358, 11.892, 20.07], [-7.258, 11.892, 20.07], [-12.061, 17.918, 22.426], [-5.96, 17.918, 22.426], [-14.916, 12.752, 22.426], [-8.815, 12.752, 22.426], [-9.011, 17.918, 22.426], [-2.91, 17.918, 22.426], [-11.866, 12.752, 22.426], [-5.765, 12.752, 22.426], [-10.438, 15.335, 22.426], [-4.338, 15.335, 22.426], [-13.293, 10.17, 22.426], [-7.193, 10.17, 22.426], [-16.343, 10.17, 22.426], [-10.243, 10.17, 22.426], [-13.488, 15.335, 22.426], [-7.388, 15.335, 22.426]]}, "work_of_adhesion_is_capped": "The calculated work to part is larger than the metal's own work of cohesion, so the work of adhesion is the latter. The work to part is the interface's, and a margin of under about 0.1 J/m² doesn't settle which would break first.", "notes_on_the_results": {"warnings": ["The ceramic's top, from which the height is taken, is at its highest Pt, and 0.83 Å above the bare face's. Of the atoms in its outer 1 Å, 8 of 9 Pt have risen by 0.12 to 0.83 Å and 1 of 9 Si has sunk by 0.12 Å. The rest have kept their heights within 0.1 Å.", "By PET-MAD's energies of known phases, these two would react, by 0.46 eV an atom. This is their contact before any new phase has grown."]}, "run_times": ["search of a film's placings with PET-MAD (145 atoms): 98 s on 16 vCPUs (Intel Xeon).", "r²SCAN+rVV10 relaxation of a slab, 5 runs (64 to 145 atoms): 51 to 2,087 s each on 16 vCPUs (AMD EPYC, Intel Xeon)."]}